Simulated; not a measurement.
{"formula": "ZrCoSn", "space_group": "P-62m", "property": "optical response and colour of a metal", "method": {"name": "r²SCAN", "program": "dft", "known_error": "In our tests on 21 metals, its reflectance near 633 nm missed the measured one by 4 percentage points in the median, but by 19 to 28 in copper, TiN and AuAl₂, and in an earlier test by 38 in VN."}, "notes": ["The spectrum is that of independent particles, without local fields or spin–orbit coupling. The free electrons' damping isn't calculated, but taken as 0.1 eV. The transitions between bands are smeared by 0.1 eV, and their lifetimes, which would smooth peaks and dips, are left out.", "A reflectance is a flat surface's at normal incidence, and the colour is that of its mirror reflection in daylight. They and ε are means over polarisations. The film is free-standing and has that mean ε, and the sunlight is AM1.5G. The sphere is far smaller than the wavelength, and a value for a range is a mean over photon energy.", "These are the figures of the magnetic order that is given, and can change much with that order. The plasma energy and colour can be far off if the moments are false.", "The lowest plasmon is taken as the first energy at which ε₁ rises through zero with an ε₂ under 2, or under 5 if that zero is sharp. The strongest peak of energy loss can lie far higher. Over 8 eV ε₁ often grazes zero, so the plasmon can be many eV wide, and another zero could have counted. Its energy hasn't been tested against measurement.", "The remaining notes are on the crystal's structure and ground state.", "r²SCAN puts the magnetic metals Cr, Fe and Co too low in energy beside many of their compounds, so one that has been made can seem unstable, most of all where that element is among its competing phases.", "r²SCAN can give a metal moments that are too large, or that the real one lacks, and can choose the wrong order."], "structure": {"cell": {"a": 7.137, "c": 3.597}, "sites": [["Zr", "3f", 0.3944, 0, 0], ["Co", "1a", 0, 0, 0], ["Co", "2d", "1/3", "2/3", 0.5], ["Sn", "3g", 0.7359, 0, 0.5]], "relaxed_in": "r²SCAN", "starting_structure": "a measured one from the Crystallography Open Database"}, "values": {"unscreened_plasma_energy_of_free_electrons_eV": 1.78, "least_unscreened_plasma_energy_over_polarisations_eV": 0.85, "polarisation_of_plasmon_and_onset": "along c", "lowest_plasmon_eV": 16.47, "interband_onset_eV": null, "reflectance_percent": {"450 nm": 53, "550 nm": 54, "633 nm": 55, "650 nm": 54}, "permittivity_at_633_nm": {"ε1": 14, "ε2": 29}, "interband_ε2": {"0.5 eV": 8.7, "0.75 eV": 17, "1 eV": 23, "1.25 eV": 27, "1.5 eV": 29, "2 eV": 29, "3 eV": 19, "5 eV": 11}, "colour_CIELAB": {"L*": 79, "a*": 0, "b*": 2, "C*": 2}, "sunlight_absorbed_by_an_opaque_piece_percent": 46, "daylight_through_a_10_nm_film_percent": 16, "width_of_hyperbolic_range_eV": 0.04, "absorption_of_a_small_sphere_in_water_um2_per_um3": {"400 to 700 nm": 10, "700 to 1350 nm": 2.8}, "mean_interband_ε2_from_800_to_2500_nm": 22}, "ground_state": {"method": "r²SCAN", "program": "dft", "energy_above_hull_meV_per_atom": 20, "magnetic_order": "antiferromagnetic"}, "notes_on_the_results": {"notes": ["The free electrons' plasma energy is 1.78 eV (0.9 across c and 2.8 along c). The plasmon is given for light polarised along c, where the crystal conducts best. That polarisation's ε₁ first rises through zero at 0.43 eV, but with an ε₂ of 16 that is too damped to count as a plasmon. The lowest zero that is sharp, or has little loss, is the plasmon at 16.47 eV.", "Up to 8 eV, the mean ε₂ of the transitions between bands has a local peak of 30 at 1.6 eV. For light polarised along c, the ε₂ of the transitions between bands is already over 1 at 0.3 eV, the lowest energy that is looked at, so no onset is given. A clear window, in which it stays under 1 just above the plasmon, is looked for only where the plasmon lies under 5 eV.", "At 633 nm, depending on the polarisation, it reflects 54% across c and 57% along c, a contrast of 3 points.", "The absorption of a small sphere of it in water has no strong, clear peak between 0.5 and 5 eV, but rises to 49 μm² per μm³ by 5 eV. The sphere's plasmon needs ε₁ near −3.5 and a small ε₂.", "From 4.05 eV to 4.33 eV, ε₁ is negative for one polarisation and positive for another, and that is the widest of several such stretches. But to count as hyperbolic it has to be larger in size than ε₂ in both, and no such range is 0.05 eV wide. Within that stretch it comes nearest at 4.16 eV, where ε is 0.63 + 12i across c and −2.0 + 12i along c."]}, "run_times": {"this_property": ["r²SCAN single point with independent-particle optics (9 atoms, 686 k-points, 78 empty bands, spin-polarised): 28 min on 16 vCPUs (AMD EPYC)."]}}